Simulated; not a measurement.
{"formula": "GaSnBr3", "space_group": "R3c", "property": "effective masses", "method": {"name": "r²SCAN+rVV10 without spin–orbit coupling or phonons, as the bare bands' conductivity masses, averaged over each edge's carriers at 300 K", "program": "The DFT code and BoltzTraP2 26.3.1", "known_error": "In our tests against HSE06 with spin–orbit coupling, r²SCAN's mean masses were 8% off for the electrons of 12 semiconductors and 13% off for the holes of nine, which were mostly too light."}, "notes": ["A carrier's mass is the harmonic mean over directions.", "The distance to the next band is the least at one k-point, among the states within 0.1 eV of the edge.", "Spin–orbit coupling on its heavy atoms can change the masses markedly.", "Coordinates of k are in the reciprocal axes of the conventional cell.", "The remaining notes are on the crystal's structure and ground state.", "The gap of a halide in r²SCAN+rVV10 is typically 25 to 35% too narrow, by our tests."], "caution": "The crystal's structure or ground state is in some doubt; see the notes after the results.", "values": {"electron_mass_mₑ": 1.1, "electron_masses_by_direction_mₑ": {"in the ab plane": 1.0, "along c": 1.1}, "electron_density_of_states_mass_mₑ": 3.8, "effective_density_of_conduction_states_at_300_K_per_cm3": 1.8e+20, "conduction_bottom_at": "near k = (0, 0.6, 0.57)", "distance_to_the_next_conduction_band_eV": 0.0, "hole_mass_mₑ": 1.3, "hole_masses_by_direction_mₑ": {"in the ab plane": 0.96, "along c": 5.4}, "hole_density_of_states_mass_mₑ": 1.5, "effective_density_of_valence_states_at_300_K_per_cm3": 4.7e+19, "valence_top_at": "Γ", "distance_to_the_next_valence_band_eV": 0.04}, "structure": {"cell": {"a": 8.362, "c": 16.401}, "sites": [["Ga", "6a", 0, 0, 0], ["Sn", "6a", 0, 0, 0.2332], ["Br", "18b", 0.0791, 0.4037, 0.2934]], "relaxed_in": "r²SCAN+rVV10", "starting_structure": "a calculated one from the Alexandria database"}, "ground_state": {"method": "r²SCAN+rVV10", "program": "dft", "energy_above_hull_meV_per_atom": 101, "magnetic_order": "none"}, "notes_on_the_results": {"notes": ["The remaining notes are on the crystal's structure and ground state.", "The crystal's relaxation moved far from the starting structure.", "Learned potentials relaxed some other structures of this formula and put them higher, and DFT didn't calculate them, so one may still be lower."]}, "run_times": {"this_property": ["r²SCAN+rVV10 single point with band energies, 2 runs (10 atoms, 32 k-points): 10 s (bands at 1 k-point) and 19 s (bands at 26 k-points) on 4 vCPUs (Intel Xeon).", "r²SCAN+rVV10 single point with band energies, 5 runs (10 atoms, 32 k-points): from 17 s (bands at 143 k-points) to 34 s (bands at 174 k-points) on 16 vCPUs (Intel Xeon), summing to 2.3 min.", "BoltzTraP2, band interpolation and Boltzmann transport (10 atoms, 6 bands, 549 irreducible k-points): 23 s on 4 vCPUs (AMD EPYC).", "Together these used 41 vCPU-minutes."]}}